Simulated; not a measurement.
{"material": "amorphous SiO₂/largely crystalline HfO₂ with an oxide layer of 50% Hg and 50% La", "family": "dipole layers between amorphous silica and largely crystalline hafnia", "design": {"dopant": "La", "codopant": "Hg", "share": 50}, "added_cations_1e14_per_cm2": {"Hg": 3.63, "La": 3.63}, "method": "Learned potentials made this structure. NEP89 quenched the two films, and PET-MAD relaxed them, and then, with every mass set to 25 u, melted the middle of the stack at 5000 K, held it at 3200 K for 4.5 ps, cooled it to 1400 K in 9 ps and then to 100 K, and relaxed it. r²SCAN at 500 eV (PAW, Γ point, dipole correction) then relaxed it for up to 12 steps, towards 0.12 eV/Å. Atoms tagged 0 stayed where the potentials put them, and those tagged 2 moved as one body. The undoped stacks' and crystalline oxides' values were calculated beforehand in the DFT code, with the same PAW files. A threshold shift is the vacuum step of a blank, which is the same stack with a layer of HfO₂, less this stack's.", "check_against_measurements": "This method missed its check: for six elements, differences between mean shifts were 0.32 V off, where 0.25 was allowed and predicting no change gives 0.44. That supports a large change's direction, and not its size. The other quantities are unchecked. No measured shift was compared for Hg.", "limits": "There is no silicon channel, gate metal or fixed charge, and the layer was put at the interface by hand. The potentials have no explicit long-range electrostatics. PET-MAD's energies favour large dipoles more than r²SCAN's do, so it probably exaggerates differences between layers. The slab's free faces can set its gap. The melt's height is fixed by an assumed volume for each oxide, which the added thickness mostly repeats.", "note": "This is one small glass. Its step scatters from glass to glass by 0.6 to 1.2 V, depending on the layer, so only the mean of many is a prediction. A state's shares are as the DFT code divides it among the atoms, and another division would give other shares.", "zero_of_the_shifts": "The blank only adds HfO₂ to HfO₂, which should shift nothing, yet its vacuum step lies 0.26 ± 0.05 V from that of the stack with no layer, for an unknown cause. So the zero of these shifts is unsure by about that much, and those from the blank were mostly more negative than the measured ones.", "r2SCAN": {"vacuum_step_hafnia_less_silica_eV": -0.675, "slab_gap_eV": 3.534, "highest_filled_state_shares": {"O": 0.93, "Si": 0.0, "Hf": 0.03, "Hg": 0.03, "La": 0.01}, "lowest_empty_state_shares": {"O": 0.53, "Si": 0.05, "Hf": 0.05, "Hg": 0.34, "La": 0.02}, "threshold_shift_V": -0.869, "largest_force_left_eV_per_angstrom": 0.067, "dopants": {"Hg": {"effective_coordination_number": 2.03, "oxygen_bond_angstrom": 1.997, "share_of_its_oxygens_on_Si": 0.5, "share_of_its_oxygens_on_Hf": 0.5}, "La": {"effective_coordination_number": 6.05, "oxygen_bond_angstrom": 2.479, "share_of_its_oxygens_on_Si": 0.39, "share_of_its_oxygens_on_Hf": 0.83}}, "Si_O_Si_bridges": 41, "oxygens_on_one_Si": 14, "O_O_bonds": 0}, "structure_from_the_learned_potentials": {"cell_angstrom": [10.5, 10.5, 29.0], "elements": "O Si Si Si O O O Si O O O O O O O Si O O Si Si O O Si O O Si O O Si O Si O Si O Si O O O Si O O O O O Si Si O O O Si O O O O Si O O Si O O O O O Si O Si O Si Si Si O O O O O Hf O Hf O O Hf Hf Hf Hf Hf O O O Hf O O O O Hf O Hf O O O O O O O O O O O O O Hf O Hf Hf O Hf Hf O O O O Hf Hf O O O Hf O O Hf O Hf Hf Hf O O O Hf O O O O Hf O O Hg Hg O O La O O Hg O La La O O La Hg O O O", "tags": "111010100110101011000100100011101000011111101111011010101000010100111010111121111111212121222221221212221222122122211111211122211122221122122121111111111111111111", "positions_angstrom": [[8.619, 7.82, 10.443], [6.092, 10.037, 9.902], [3.509, 6.776, 9.939], [6.634, 8.382, 7.32], [8.088, 2.264, 11.887], [3.826, 2.789, 8.634], [8.28, 7.715, 15.55], [9.465, 2.589, 8.087], [0.504, 2.255, 7.623], [4.479, 10.291, 9.889], [2.993, 5.415, 9.189], [0.215, 10.23, 7.581], [2.569, 9.374, 11.564], [9.564, 5.928, 5.9], [6.583, 9.321, 11.292], [0.152, 10.073, 5.945], [1.394, 7.683, 13.343], [9.552, 3.134, 15.046], [8.408, 1.641, 5.65], [4.251, 2.934, 7.095], [5.741, 6.997, 7.321], [6.85, 0.984, 9.874], [5.97, 5.375, 7.242], [7.142, 5.053, 6.178], [6.83, 5.263, 11.535], [5.689, 0.572, 5.912], [8.088, 7.968, 6.776], [10.138, 7.206, 8.21], [8.287, 1.326, 10.597], [2.889, 6.748, 11.484], [5.88, 5.185, 10.223], [8.391, 1.663, 7.285], [3.364, 3.888, 9.74], [6.766, 9.087, 8.762], [2.854, 0.858, 5.958], [1.548, 0.157, 5.286], [4.211, 0.313, 5.242], [1.706, 0.317, 9.701], [9.947, 7.065, 9.843], [7.269, 4.284, 16.097], [4.713, 4.11, 10.643], [8.965, 10.386, 10.997], [2.077, 3.327, 10.504], [4.683, 4.481, 6.795], [8.192, 9.015, 11.44], [2.946, 9.73, 10.004], [5.122, 6.641, 10.067], [9.316, 2.15, 9.636], [3.076, 2.492, 6.033], [8.662, 4.442, 15.277], [9.876, 5.502, 10.218], [6.43, 4.784, 8.678], [0.636, 7.826, 10.692], [9.149, 4.119, 7.691], [6.68, 5.464, 13.186], [2.651, 0.53, 7.568], [3.052, 8.219, 9.296], [9.586, 7.378, 6.677], [9.504, 0.503, 5.252], [8.792, 3.213, 5.252], [6.974, 1.133, 5.062], [8.474, 8.73, 13.025], [6.045, 9.573, 6.407], [7.474, 8.21, 14.231], [5.433, 1.809, 6.949], [8.686, 4.574, 6.197], [4.42, 7.03, 16.015], [3.159, 7.282, 17.022], [1.795, 7.954, 11.816], [1.196, 0.878, 8.202], [2.809, 6.19, 18.128], [10.424, 8.464, 5.78], [8.353, 9.86, 18.906], [6.586, 8.494, 17.659], [1.346, 2.616, 20.213], [3.321, 0.966, 15.018], [10.207, 1.24, 22.123], [1.43, 1.467, 18.399], [4.983, 7.716, 20.241], [8.332, 4.767, 19.184], [4.665, 1.309, 18.78], [10.044, 3.646, 19.685], [0.621, 6.014, 17.348], [6.747, 8.901, 19.758], [6.707, 5.019, 23.511], [3.306, 2.711, 18.137], [4.958, 8.971, 23.876], [0.372, 10.348, 18.816], [4.958, 7.603, 22.406], [4.956, 2.65, 20.324], [3.203, 3.769, 21.926], [6.707, 6.487, 22.117], [10.21, 3.769, 21.929], [10.206, 5.018, 23.514], [3.205, 1.24, 22.12], [5.049, 9.17, 16.166], [4.954, 3.722, 23.876], [1.46, 8.968, 23.877], [8.148, 4.995, 13.797], [10.206, 6.488, 22.121], [10.496, 2.796, 17.939], [1.459, 3.721, 23.888], [1.456, 0.911, 23.938], [8.457, 0.914, 23.937], [3.58, 9.523, 14.894], [8.453, 6.166, 23.935], [6.714, 3.767, 21.928], [4.958, 0.912, 23.93], [9.445, 5.477, 16.294], [4.958, 2.353, 22.405], [6.714, 9.016, 21.922], [8.69, 9.156, 17.002], [1.456, 7.603, 22.403], [1.456, 6.164, 23.935], [8.458, 7.605, 22.403], [3.365, 8.96, 19.817], [8.461, 2.455, 20.322], [9.85, 7.771, 17.914], [6.555, 9.388, 14.869], [1.529, 8.061, 20.198], [10.207, 10.265, 23.509], [10.145, 8.827, 19.746], [2.904, 0.332, 19.355], [5.645, 4.817, 18.558], [3.209, 6.489, 22.121], [6.709, 10.268, 23.507], [10.209, 9.017, 21.922], [1.79, 1.327, 16.368], [6.787, 3.48, 19.676], [8.39, 7.738, 20.313], [1.456, 2.356, 22.412], [8.459, 2.357, 22.41], [3.206, 10.264, 23.507], [8.462, 3.723, 23.887], [1.199, 4.216, 13.52], [6.375, 2.219, 18.157], [3.206, 5.017, 23.512], [6.711, 1.239, 22.118], [3.602, 8.665, 17.767], [4.959, 6.165, 23.938], [8.46, 8.971, 23.879], [1.026, 2.965, 15.323], [3.206, 9.016, 21.921], [5.276, 10.22, 19.823], [1.969, 2.089, 12.061], [0.085, 4.841, 11.958], [5.376, 4.762, 13.832], [1.758, 7.353, 16.201], [5.25, 3.304, 16.235], [4.618, 0.585, 16.786], [1.508, 4.677, 16.182], [6.598, 1.868, 13.12], [9.823, 10.166, 15.816], [7.353, 6.096, 17.643], [3.017, 5.512, 14.247], [6.562, 7.057, 13.544], [5.164, 1.593, 14.42], [3.176, 4.473, 19.631], [0.494, 9.063, 14.602], [0.667, 5.253, 19.184], [3.19, 3.204, 15.02], [1.653, 1.256, 13.838]]}, "structure_after_r2SCAN": {"cell_angstrom": [10.5, 10.5, 29.0], "elements": "O Si Si Si O O O Si O O O O O O O Si O O Si Si O O Si O O Si O O Si O Si O Si O Si O O O Si O O O O O Si Si O O O Si O O O O Si O O Si O O O O O Si O Si O Si Si Si O O O O O Hf O Hf O O Hf Hf Hf Hf Hf O O O Hf O O O O Hf O Hf O O O O O O O O O O O O O Hf O Hf Hf O Hf Hf O O O O Hf Hf O O O Hf O O Hf O Hf Hf Hf O O O Hf O O O O Hf O O Hg Hg O O La O O Hg O La La O O La Hg O O O", "tags": "111010100110101011000100100011101000011111101111011010101000010100111010111121111111212121222221221212221222122122211111211122211122221122122121111111111111111111", "positions_angstrom": [[8.582, 7.836, 10.358], [6.086, 10.056, 9.885], [3.485, 6.78, 9.852], [6.634, 8.382, 7.32], [8.113, 2.29, 11.848], [3.826, 2.789, 8.634], [8.247, 7.633, 15.406], [9.465, 2.589, 8.087], [0.504, 2.255, 7.623], [4.472, 10.295, 9.868], [2.982, 5.429, 9.078], [0.215, 10.23, 7.581], [2.565, 9.327, 11.518], [9.564, 5.928, 5.9], [6.582, 9.348, 11.272], [0.152, 10.073, 5.945], [1.377, 7.611, 13.265], [9.447, 3.038, 14.85], [8.408, 1.641, 5.65], [4.251, 2.934, 7.095], [5.741, 6.997, 7.321], [6.852, 1.001, 9.849], [5.97, 5.375, 7.242], [7.142, 5.053, 6.178], [6.796, 5.265, 11.471], [5.689, 0.572, 5.912], [8.088, 7.968, 6.776], [10.138, 7.206, 8.21], [8.292, 1.334, 10.576], [2.855, 6.708, 11.387], [5.834, 5.199, 10.188], [8.391, 1.663, 7.285], [3.314, 3.918, 9.691], [6.766, 9.087, 8.762], [2.854, 0.858, 5.958], [1.548, 0.157, 5.286], [4.211, 0.313, 5.242], [1.702, 0.318, 9.689], [9.908, 7.053, 9.823], [7.205, 4.191, 15.937], [4.641, 4.157, 10.617], [8.965, 10.393, 10.96], [2.007, 3.379, 10.425], [4.683, 4.481, 6.795], [8.188, 9.019, 11.373], [2.942, 9.722, 9.976], [5.095, 6.658, 10.003], [9.337, 2.15, 9.628], [3.076, 2.492, 6.033], [8.596, 4.357, 15.124], [9.781, 5.498, 10.185], [6.43, 4.784, 8.678], [0.604, 7.808, 10.65], [9.149, 4.119, 7.691], [6.614, 5.465, 13.108], [2.651, 0.53, 7.568], [3.038, 8.232, 9.226], [9.586, 7.378, 6.677], [9.504, 0.503, 5.252], [8.792, 3.213, 5.252], [6.974, 1.133, 5.062], [8.502, 8.661, 12.924], [6.045, 9.573, 6.407], [7.466, 8.181, 14.104], [5.433, 1.809, 6.949], [8.686, 4.574, 6.197], [4.294, 6.942, 15.768], [3.071, 7.236, 16.798], [1.781, 7.914, 11.752], [1.196, 0.878, 8.202], [2.727, 6.215, 17.976], [10.424, 8.464, 5.78], [8.233, 9.792, 18.731], [6.5, 8.425, 17.414], [1.21, 2.428, 19.921], [3.227, 0.904, 14.758], [10.095, 1.086, 21.831], [1.337, 1.268, 18.146], [4.88, 7.572, 19.952], [8.259, 4.616, 18.932], [4.553, 1.162, 18.522], [9.965, 3.495, 19.368], [0.543, 5.986, 17.174], [6.625, 8.811, 19.501], [6.595, 4.865, 23.219], [3.217, 2.58, 17.874], [4.846, 8.817, 23.584], [0.201, 10.189, 18.43], [4.846, 7.449, 22.113], [4.855, 2.513, 20.042], [3.09, 3.614, 21.633], [6.595, 6.332, 21.825], [10.098, 3.614, 21.636], [10.094, 4.863, 23.222], [3.093, 1.085, 21.828], [4.975, 9.099, 15.891], [4.842, 3.567, 23.584], [1.347, 8.813, 23.585], [8.086, 4.992, 13.684], [10.094, 6.333, 21.829], [10.518, 2.729, 17.55], [1.347, 3.566, 23.596], [1.344, 0.756, 23.646], [8.345, 0.76, 23.645], [3.596, 9.479, 14.554], [8.341, 6.011, 23.643], [6.602, 3.612, 21.636], [4.846, 0.758, 23.638], [9.392, 5.375, 16.137], [4.845, 2.198, 22.112], [6.602, 8.862, 21.63], [8.601, 9.15, 16.792], [1.344, 7.448, 22.11], [1.344, 6.01, 23.643], [8.345, 7.45, 22.111], [3.256, 8.793, 19.539], [8.382, 2.305, 20.016], [9.713, 7.671, 17.684], [6.597, 9.4, 14.731], [1.393, 7.951, 19.909], [10.095, 10.11, 23.216], [10.008, 8.711, 19.492], [2.782, 0.173, 19.085], [5.545, 4.668, 18.295], [3.096, 6.334, 21.829], [6.597, 10.113, 23.215], [10.097, 8.862, 21.629], [1.718, 1.138, 16.156], [6.698, 3.332, 19.402], [8.257, 7.588, 20.009], [1.344, 2.201, 22.12], [8.347, 2.202, 22.118], [3.094, 10.11, 23.215], [8.35, 3.568, 23.594], [1.054, 4.119, 13.433], [6.283, 2.057, 17.908], [3.094, 4.862, 23.22], [6.598, 1.084, 21.825], [3.546, 8.632, 17.482], [4.846, 6.01, 23.646], [8.348, 8.816, 23.586], [0.901, 2.882, 15.309], [3.094, 8.862, 21.628], [5.127, 10.091, 19.606], [1.846, 2.101, 11.956], [-0.061, 4.788, 11.918], [5.307, 4.756, 13.733], [1.649, 7.326, 16.019], [5.153, 3.245, 16.058], [4.529, 0.483, 16.527], [1.477, 4.654, 16.026], [6.588, 1.868, 13.022], [9.681, 10.145, 15.553], [7.3, 6.04, 17.465], [2.876, 5.422, 14.086], [6.501, 7.066, 13.43], [5.07, 1.584, 14.194], [3.098, 4.334, 19.349], [0.432, 9.025, 14.45], [0.593, 5.114, 18.964], [3.051, 3.094, 14.85], [1.5, 1.182, 13.672]]}, "run_times": ["melt and quench of 2 cells with the learned potential PET-MAD, 64 runs (162 atoms): 2,483 to 5,645 s each on 4 vCPUs (AMD EPYC, Intel Xeon).", "r²SCAN relaxation, 117 runs (162 atoms): 129 to 1,489 s each on 16 vCPUs (AMD EPYC, Intel Xeon).", "HSE06 single point, 3 runs (162 atoms): 426 to 849 s each on 16 vCPUs (AMD EPYC, Intel Xeon)."]}